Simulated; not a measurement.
{"formula": "Ac2FeNpO8", "space_group": "P-1", "property": "magnetic ground state among collinear orders", "method": {"name": "r²SCAN+U (U = 2.5 eV on Fe)", "program": "dft", "known_error": "On oxides and halides with a U in our tests, it told rightly whether a magnet has a net moment or is an antiferromagnet in 158 of 184, missed measured ordered moments by 0.3 μB on average, and gave an order to 10 of 11 that really have none."}, "notes": ["The moments are spins alone, and a site's is that within a sphere whose radius is about 0.4 of its atom's shortest bond.", "A label such as O3 counts that element's sites, in the structure's order.", "The values with spin–orbit coupling rest on a further run, with no atom moved and the spins started along c. All the others leave it out.", "In our tests on oxides, the gap in r²SCAN with a U missed measured ones by 0.5 eV on average, and was about as often too wide as too narrow.", "With spin–orbit coupling a gap in r²SCAN+U is usually too narrow, so it needn't be nearer the real one than the gap without."], "caution": "Some of these results are doubtful; see the notes after them.", "values": {"magnetic_order": "ferromagnetic", "kind_of_order_is_decided_in_this_method": false, "net_moment_μB_per_formula_unit": 3.0, "magnetisation_T": 0.19, "site_moments_μB": {"Fe": 2.56, "O3": 0.04}, "with_spin_orbit": {"sizes_of_spin_moments_μB": {"Fe": 2.56}, "net_spin_moment_μB_per_formula_unit": 3.0}, "without_it_on_the_same_k_points": {"sizes_of_spin_moments_μB": {"Fe": 2.56}, "net_spin_moment_μB_per_formula_unit": 3.0}, "list_of_orders": [{"order": "spins opposed in none of the Fe–Fe pairs at 4.51 Å, all at 5.42 Å and none at 7.76 Å", "energy_meV_per_magnetic_atom": -0.3}, {"order": "parallel spins", "energy_meV_per_magnetic_atom": 0}, {"order": "spins opposed in none of the Fe–Fe pairs at 4.51 Å, all at 5.42 Å and all at 7.76 Å", "energy_meV_per_magnetic_atom": 0.1}, {"order": "spins opposed in none of the Fe–Fe pairs at 4.51 Å, none at 5.42 Å and all at 7.76 Å", "energy_meV_per_magnetic_atom": 0.2}, {"order": "spins opposed in all of the Fe–Fe pairs at 4.51 Å, none at 5.42 Å and none at 7.76 Å", "energy_meV_per_magnetic_atom": 0.2}]}, "structure": {"cell": {"a": 4.51, "b": 5.42, "c": 7.759, "alpha": 77.99, "beta": 83.21, "gamma": 80.27}, "sites": [["Fe", "1a", 0, 0, 0], ["Ac", "2i", 0.4428, 0.4256, 0.7719], ["Np", "1b", 0, 0, 0.5], ["O", "2i", 0.0118, 0.1533, 0.7563], ["O", "2i", 0.1049, 0.2878, 0.3366], ["O", "2i", 0.3029, 0.7482, 0.9581], ["O", "2i", 0.3948, 0.7871, 0.4928]], "relaxed_in": "r²SCAN+U (U = 2.5 eV on Fe)", "starting_structure": "a calculated one from the Alexandria database"}, "ground_state": {"method": "r²SCAN+U", "program": "dft", "energy_above_hull_meV_per_atom": 112}, "notes_on_the_results": {"notes": ["By their coarse meshes of k-points, the list's energies can be several meV off.", "The lowest orders that were compared lie within 1 meV per magnetic atom of each other, so in this method the crystal would order only below about 10 K, if at all, unless other pairs of spins couple more strongly.", "The magnetic order is undecided, since the lowest states are too close to rank with confidence. One of them has opposed spins and no net moment, and the values are for another.", "This is the lowest state found from 13 collinear starts. The list's distances and energies, per Fe, are from rougher runs with fewer k-points, on the structure relaxed from parallel spins. With the full k-points, and relaxed only where that promised a gain, the best other state lies within 0.1 meV per Fe of it. The list leaves out further states, from +0.2 up.", "The electrons with a U may settle in several states, and this is the lowest that a search found in this cell. A run that starts from free atoms' orbitals, with high parallel spins, ends instead in a metal with moments of 3.5 μB. That lies 49 meV per atom above the lowest state that a search of the orbitals finds, with both on a starting guess that a learned potential had relaxed and DFT hadn't."]}}